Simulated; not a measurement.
{"formula": "CrN", "space_group": "Fm-3m", "property": "stiffness", "units": {"bulk modulus": "GPa", "isotropic shear modulus": "GPa", "isotropic Young's modulus": "GPa", "elastic constant C₁₁": "GPa", "elastic constant C₁₂": "GPa", "elastic constant C₁₃": "GPa", "elastic constant C₃₃": "GPa", "elastic constant C₄₄": "GPa", "elastic constant C₆₆": "GPa"}, "notes": ["The starting structure is a measured one from the Crystallography Open Database, with 2 atoms in the primitive cell.", "The ground states with a U are in PBE+U (U = 2.8 eV on Cr).", "Each ground state has the lowest of a few collinear magnetic orders, which needn't be the real crystal's.", "A method without structure_from relaxed the crystal itself. Its time sums all of its runs on this crystal, with any search of magnetic orders. A method with structure_from starts from that ground state, whose runs its time leaves out, and so does one with relaxed_again_from, which then relaxes the crystal by its own method. Runs on elements and free atoms, which many crystals share, are mostly left out too. Machines differ, so like runs' times can differ severalfold. K-points are counted before symmetry."], "calculated": {"GGAs": [{"method": "AM05", "program": "VASP 6.6.1", "structure_from": "AM05", "calculation": "small strains", "magnetic_order_of_its_ground_state": "antiferromagnetic", "qualified_as": {"elastic constant C₁₁": "in the listed cell's axes, as a mean over any domains of the calculated R-3m structure", "elastic constant C₁₂": "in the listed cell's axes, as a mean over any domains of the calculated R-3m structure", "elastic constant C₁₃": "in the listed cell's axes, as a mean over any domains of the calculated R-3m structure", "elastic constant C₃₃": "in the listed cell's axes, as a mean over any domains of the calculated R-3m structure", "elastic constant C₄₄": "in the listed cell's axes, as a mean over any domains of the calculated R-3m structure", "elastic constant C₆₆": "in the listed cell's axes, as a mean over any domains of the calculated R-3m structure"}, "values": {"bulk modulus": 279, "isotropic shear modulus": 181, "isotropic Young's modulus": 447, "isotropic Poisson's ratio": 0.233, "elastic constant C₁₁": 608, "elastic constant C₁₂": 120, "elastic constant C₁₃": 120, "elastic constant C₃₃": 608, "elastic constant C₄₄": 149, "elastic constant C₆₆": 149}, "notes_on_the_results": {"notes": ["Its relaxed structure has space group R-3m."]}}, {"method": "BLYP", "program": "our DFT code", "structure_from": "BLYP", "calculation": "small strains", "magnetic_order_of_its_ground_state": "antiferromagnetic", "qualified_as": {"elastic constant C₁₁": "in the listed cell's axes, as a mean over any domains of the calculated Pmmn structure", "elastic constant C₁₂": "in the listed cell's axes, as a mean over any domains of the calculated Pmmn structure", "elastic constant C₁₃": "in the listed cell's axes, as a mean over any domains of the calculated Pmmn structure", "elastic constant C₃₃": "in the listed cell's axes, as a mean over any domains of the calculated Pmmn structure", "elastic constant C₄₄": "in the listed cell's axes, as a mean over any domains of the calculated Pmmn structure", "elastic constant C₆₆": "in the listed cell's axes, as a mean over any domains of the calculated Pmmn structure"}, "values": {"bulk modulus": 228, "isotropic shear modulus": 144, "isotropic Young's modulus": 358, "isotropic Poisson's ratio": 0.239, "elastic constant C₁₁": 472, "elastic constant C₁₂": 108, "elastic constant C₁₃": 108, "elastic constant C₃₃": 472, "elastic constant C₄₄": 125, "elastic constant C₆₆": 125}, "vCPU_hours": 9.3, "longest_run": "Our DFT code, BLYP relaxation in a fixed cell for the elastic constants (8 atoms, 4,224 k-points, spin-polarised, 6 steps): 16 min on 16 vCPUs (Intel Xeon)"}, {"method": "PBE", "program": "our DFT code", "structure_from": "PBE", "calculation": "small strains", "magnetic_order_of_its_ground_state": "antiferromagnetic", "qualified_as": {"elastic constant C₁₁": "in the listed cell's axes, as a mean over any domains of the calculated Pmmn structure", "elastic constant C₁₂": "in the listed cell's axes, as a mean over any domains of the calculated Pmmn structure", "elastic constant C₁₃": "in the listed cell's axes, as a mean over any domains of the calculated Pmmn structure", "elastic constant C₃₃": "in the listed cell's axes, as a mean over any domains of the calculated Pmmn structure", "elastic constant C₄₄": "in the listed cell's axes, as a mean over any domains of the calculated Pmmn structure", "elastic constant C₆₆": "in the listed cell's axes, as a mean over any domains of the calculated Pmmn structure"}, "values": {"bulk modulus": 251, "isotropic shear modulus": 153, "isotropic Young's modulus": 381, "isotropic Poisson's ratio": 0.247, "elastic constant C₁₁": 538, "elastic constant C₁₂": 109, "elastic constant C₁₃": 109, "elastic constant C₃₃": 538, "elastic constant C₄₄": 123, "elastic constant C₆₆": 123}, "vCPU_hours": 8.0, "longest_run": "Our DFT code, PBE relaxation in a fixed cell for the elastic constants (8 atoms, 4,692 k-points, spin-polarised, 5 steps): 8.6 min on 16 vCPUs (Intel Xeon)"}, {"method": "PBEsol", "program": "our DFT code", "structure_from": "PBEsol", "calculation": "small strains", "magnetic_order_of_its_ground_state": "antiferromagnetic", "qualified_as": {"elastic constant C₁₁": "in the listed cell's axes, as a mean over any domains of the calculated Pmmn structure", "elastic constant C₁₂": "in the listed cell's axes, as a mean over any domains of the calculated Pmmn structure", "elastic constant C₁₃": "in the listed cell's axes, as a mean over any domains of the calculated Pmmn structure", "elastic constant C₃₃": "in the listed cell's axes, as a mean over any domains of the calculated Pmmn structure", "elastic constant C₄₄": "in the listed cell's axes, as a mean over any domains of the calculated Pmmn structure", "elastic constant C₆₆": "in the listed cell's axes, as a mean over any domains of the calculated Pmmn structure"}, "values": {"bulk modulus": 278, "isotropic shear modulus": 152, "isotropic Young's modulus": 387, "isotropic Poisson's ratio": 0.268, "elastic constant C₁₁": 596, "elastic constant C₁₂": 121, "elastic constant C₁₃": 121, "elastic constant C₃₃": 596, "elastic constant C₄₄": 116, "elastic constant C₆₆": 116}, "vCPU_hours": 4.8, "longest_run": "Our DFT code, PBEsol relaxation in a fixed cell for the elastic constants (8 atoms, 4,692 k-points, spin-polarised, 5 steps): 3.9 min on 16 vCPUs (AMD EPYC)"}, {"method": "revPBE", "program": "our DFT code", "structure_from": "revPBE", "calculation": "small strains", "magnetic_order_of_its_ground_state": "antiferromagnetic", "qualified_as": {"elastic constant C₁₁": "in the listed cell's axes, as a mean over any domains of the calculated Pmmn structure", "elastic constant C₁₂": "in the listed cell's axes, as a mean over any domains of the calculated Pmmn structure", "elastic constant C₁₃": "in the listed cell's axes, as a mean over any domains of the calculated Pmmn structure", "elastic constant C₃₃": "in the listed cell's axes, as a mean over any domains of the calculated Pmmn structure", "elastic constant C₄₄": "in the listed cell's axes, as a mean over any domains of the calculated Pmmn structure", "elastic constant C₆₆": "in the listed cell's axes, as a mean over any domains of the calculated Pmmn structure"}, "values": {"bulk modulus": 236, "isotropic shear modulus": 151, "isotropic Young's modulus": 374, "isotropic Poisson's ratio": 0.237, "elastic constant C₁₁": 508, "elastic constant C₁₂": 102, "elastic constant C₁₃": 102, "elastic constant C₃₃": 508, "elastic constant C₄₄": 125, "elastic constant C₆₆": 125}, "vCPU_hours": 12, "longest_run": "Our DFT code, revPBE relaxation in a fixed cell for the elastic constants (8 atoms, 4,488 k-points, spin-polarised, 6 steps): 9.1 min on 16 vCPUs (Intel Xeon)"}, {"method": "RPBE", "program": "our DFT code", "structure_from": "RPBE", "calculation": "small strains", "magnetic_order_of_its_ground_state": "antiferromagnetic", "qualified_as": {"elastic constant C₁₁": "in the listed cell's axes, as a mean over any domains of the calculated Pmmn structure", "elastic constant C₁₂": "in the listed cell's axes, as a mean over any domains of the calculated Pmmn structure", "elastic constant C₁₃": "in the listed cell's axes, as a mean over any domains of the calculated Pmmn structure", "elastic constant C₃₃": "in the listed cell's axes, as a mean over any domains of the calculated Pmmn structure", "elastic constant C₄₄": "in the listed cell's axes, as a mean over any domains of the calculated Pmmn structure", "elastic constant C₆₆": "in the listed cell's axes, as a mean over any domains of the calculated Pmmn structure"}, "values": {"bulk modulus": 232, "isotropic shear modulus": 150, "isotropic Young's modulus": 370, "isotropic Poisson's ratio": 0.233, "elastic constant C₁₁": 498, "elastic constant C₁₂": 100.0, "elastic constant C₁₃": 100.0, "elastic constant C₃₃": 498, "elastic constant C₄₄": 126, "elastic constant C₆₆": 126}, "vCPU_hours": 12, "longest_run": "Our DFT code, RPBE relaxation in a fixed cell for the elastic constants (8 atoms, 4,224 k-points, spin-polarised, 5 steps): 10 min on 16 vCPUs (Intel Xeon)"}], "GGAs with dispersion forces": [{"method": "BEEF-vdW", "program": "VASP 6.6.1", "structure_from": "BEEF-vdW", "calculation": "small strains", "magnetic_order_of_its_ground_state": "antiferromagnetic", "qualified_as": {"elastic constant C₁₁": "in the listed cell's axes, as a mean over any domains of the calculated Pmmn structure", "elastic constant C₁₂": "in the listed cell's axes, as a mean over any domains of the calculated Pmmn structure", "elastic constant C₁₃": "in the listed cell's axes, as a mean over any domains of the calculated Pmmn structure", "elastic constant C₃₃": "in the listed cell's axes, as a mean over any domains of the calculated Pmmn structure", "elastic constant C₄₄": "in the listed cell's axes, as a mean over any domains of the calculated Pmmn structure", "elastic constant C₆₆": "in the listed cell's axes, as a mean over any domains of the calculated Pmmn structure"}, "values": {"bulk modulus": 232, "isotropic shear modulus": 156, "isotropic Young's modulus": 383, "isotropic Poisson's ratio": 0.225, "elastic constant C₁₁": 519, "elastic constant C₁₂": 90.9, "elastic constant C₁₃": 90.9, "elastic constant C₃₃": 519, "elastic constant C₄₄": 128, "elastic constant C₆₆": 128}}, {"method": "optB86b-vdW", "program": "VASP 6.6.1", "structure_from": "optB86b-vdW", "calculation": "small strains", "magnetic_order_of_its_ground_state": "antiferromagnetic", "qualified_as": {"elastic constant C₁₁": "in the listed cell's axes, as a mean over any domains of the calculated Pmmn structure", "elastic constant C₁₂": "in the listed cell's axes, as a mean over any domains of the calculated Pmmn structure", "elastic constant C₁₃": "in the listed cell's axes, as a mean over any domains of the calculated Pmmn structure", "elastic constant C₃₃": "in the listed cell's axes, as a mean over any domains of the calculated Pmmn structure", "elastic constant C₄₄": "in the listed cell's axes, as a mean over any domains of the calculated Pmmn structure", "elastic constant C₆₆": "in the listed cell's axes, as a mean over any domains of the calculated Pmmn structure"}, "values": {"bulk modulus": 263, "isotropic shear modulus": 155, "isotropic Young's modulus": 389, "isotropic Poisson's ratio": 0.253, "elastic constant C₁₁": 576, "elastic constant C₁₂": 108, "elastic constant C₁₃": 108, "elastic constant C₃₃": 576, "elastic constant C₄₄": 120, "elastic constant C₆₆": 120}}, {"method": "optB88-vdW", "program": "VASP 6.6.1", "structure_from": "optB88-vdW", "calculation": "small strains", "magnetic_order_of_its_ground_state": "antiferromagnetic", "qualified_as": {"elastic constant C₁₁": "in the listed cell's axes, as a mean over any domains of the calculated Pmmn structure", "elastic constant C₁₂": "in the listed cell's axes, as a mean over any domains of the calculated Pmmn structure", "elastic constant C₁₃": "in the listed cell's axes, as a mean over any domains of the calculated Pmmn structure", "elastic constant C₃₃": "in the listed cell's axes, as a mean over any domains of the calculated Pmmn structure", "elastic constant C₄₄": "in the listed cell's axes, as a mean over any domains of the calculated Pmmn structure", "elastic constant C₆₆": "in the listed cell's axes, as a mean over any domains of the calculated Pmmn structure"}, "values": {"bulk modulus": 255, "isotropic shear modulus": 155, "isotropic Young's modulus": 388, "isotropic Poisson's ratio": 0.246, "elastic constant C₁₁": 555, "elastic constant C₁₂": 106, "elastic constant C₁₃": 106, "elastic constant C₃₃": 555, "elastic constant C₄₄": 123, "elastic constant C₆₆": 123}}, {"method": "PBE+D3", "program": "our DFT code", "structure_from": "PBE+D3", "calculation": "small strains", "magnetic_order_of_its_ground_state": "antiferromagnetic", "qualified_as": {"elastic constant C₁₁": "in the listed cell's axes, as a mean over any domains of the calculated Pmmn structure", "elastic constant C₁₂": "in the listed cell's axes, as a mean over any domains of the calculated Pmmn structure", "elastic constant C₁₃": "in the listed cell's axes, as a mean over any domains of the calculated Pmmn structure", "elastic constant C₃₃": "in the listed cell's axes, as a mean over any domains of the calculated Pmmn structure", "elastic constant C₄₄": "in the listed cell's axes, as a mean over any domains of the calculated Pmmn structure", "elastic constant C₆₆": "in the listed cell's axes, as a mean over any domains of the calculated Pmmn structure"}, "values": {"bulk modulus": 264, "isotropic shear modulus": 159, "isotropic Young's modulus": 397, "isotropic Poisson's ratio": 0.25, "elastic constant C₁₁": 584, "elastic constant C₁₂": 106, "elastic constant C₁₃": 106, "elastic constant C₃₃": 584, "elastic constant C₄₄": 123, "elastic constant C₆₆": 123}, "vCPU_hours": 4.8, "longest_run": "Our DFT code, PBE+D3 relaxation in a fixed cell for the elastic constants (8 atoms, 4,692 k-points, spin-polarised, 5 steps): 3.3 min on 16 vCPUs (Intel Xeon)"}, {"method": "rev-vdW-DF2", "program": "VASP 6.6.1", "structure_from": "rev-vdW-DF2", "calculation": "small strains", "magnetic_order_of_its_ground_state": "antiferromagnetic", "qualified_as": {"elastic constant C₁₁": "in the listed cell's axes, as a mean over any domains of the calculated Pmmn structure", "elastic constant C₁₂": "in the listed cell's axes, as a mean over any domains of the calculated Pmmn structure", "elastic constant C₁₃": "in the listed cell's axes, as a mean over any domains of the calculated Pmmn structure", "elastic constant C₃₃": "in the listed cell's axes, as a mean over any domains of the calculated Pmmn structure", "elastic constant C₄₄": "in the listed cell's axes, as a mean over any domains of the calculated Pmmn structure", "elastic constant C₆₆": "in the listed cell's axes, as a mean over any domains of the calculated Pmmn structure"}, "values": {"bulk modulus": 262, "isotropic shear modulus": 154, "isotropic Young's modulus": 386, "isotropic Poisson's ratio": 0.255, "elastic constant C₁₁": 572, "elastic constant C₁₂": 109, "elastic constant C₁₃": 109, "elastic constant C₃₃": 572, "elastic constant C₄₄": 119, "elastic constant C₆₆": 119}}, {"method": "revPBE+D3", "program": "our DFT code", "structure_from": "revPBE+D3", "calculation": "small strains", "magnetic_order_of_its_ground_state": "antiferromagnetic", "qualified_as": {"elastic constant C₁₁": "in the listed cell's axes, as a mean over any domains of the calculated Pmmn structure", "elastic constant C₁₂": "in the listed cell's axes, as a mean over any domains of the calculated Pmmn structure", "elastic constant C₁₃": "in the listed cell's axes, as a mean over any domains of the calculated Pmmn structure", "elastic constant C₃₃": "in the listed cell's axes, as a mean over any domains of the calculated Pmmn structure", "elastic constant C₄₄": "in the listed cell's axes, as a mean over any domains of the calculated Pmmn structure", "elastic constant C₆₆": "in the listed cell's axes, as a mean over any domains of the calculated Pmmn structure"}, "values": {"bulk modulus": 263, "isotropic shear modulus": 164, "isotropic Young's modulus": 406, "isotropic Poisson's ratio": 0.242, "elastic constant C₁₁": 599, "elastic constant C₁₂": 96.3, "elastic constant C₁₃": 96.3, "elastic constant C₃₃": 599, "elastic constant C₄₄": 124, "elastic constant C₆₆": 124}, "vCPU_hours": 5.7, "longest_run": "Our DFT code, revPBE+D3 relaxation in a fixed cell for the elastic constants (8 atoms, 4,692 k-points, spin-polarised, 4 steps): 5.6 min on 16 vCPUs (Intel Xeon)"}, {"method": "rVV10", "program": "VASP 6.6.1", "structure_from": "rVV10", "calculation": "small strains", "magnetic_order_of_its_ground_state": "antiferromagnetic", "qualified_as": {"elastic constant C₁₁": "in the listed cell's axes, as a mean over any domains of the calculated Pmmn structure", "elastic constant C₁₂": "in the listed cell's axes, as a mean over any domains of the calculated Pmmn structure", "elastic constant C₁₃": "in the listed cell's axes, as a mean over any domains of the calculated Pmmn structure", "elastic constant C₃₃": "in the listed cell's axes, as a mean over any domains of the calculated Pmmn structure", "elastic constant C₄₄": "in the listed cell's axes, as a mean over any domains of the calculated Pmmn structure", "elastic constant C₆₆": "in the listed cell's axes, as a mean over any domains of the calculated Pmmn structure"}, "values": {"bulk modulus": 243, "isotropic shear modulus": 148, "isotropic Young's modulus": 369, "isotropic Poisson's ratio": 0.247, "elastic constant C₁₁": 521, "elastic constant C₁₂": 106, "elastic constant C₁₃": 106, "elastic constant C₃₃": 521, "elastic constant C₄₄": 120, "elastic constant C₆₆": 120}}, {"method": "vdW-DF-cx", "program": "VASP 6.6.1", "structure_from": "vdW-DF-cx", "calculation": "small strains", "magnetic_order_of_its_ground_state": "antiferromagnetic", "qualified_as": {"elastic constant C₁₁": "in the listed cell's axes, as a mean over any domains of the calculated Pmmn structure", "elastic constant C₁₂": "in the listed cell's axes, as a mean over any domains of the calculated Pmmn structure", "elastic constant C₁₃": "in the listed cell's axes, as a mean over any domains of the calculated Pmmn structure", "elastic constant C₃₃": "in the listed cell's axes, as a mean over any domains of the calculated Pmmn structure", "elastic constant C₄₄": "in the listed cell's axes, as a mean over any domains of the calculated Pmmn structure", "elastic constant C₆₆": "in the listed cell's axes, as a mean over any domains of the calculated Pmmn structure"}, "values": {"bulk modulus": 269, "isotropic shear modulus": 156, "isotropic Young's modulus": 391, "isotropic Poisson's ratio": 0.258, "elastic constant C₁₁": 591, "elastic constant C₁₂": 110, "elastic constant C₁₃": 110, "elastic constant C₃₃": 591, "elastic constant C₄₄": 119, "elastic constant C₆₆": 119}}, {"method": "vdW-DF2", "program": "VASP 6.6.1", "structure_from": "vdW-DF2", "calculation": "small strains", "magnetic_order_of_its_ground_state": "antiferromagnetic", "qualified_as": {"elastic constant C₁₁": "in the listed cell's axes, as a mean over any domains of the calculated Pmmn structure", "elastic constant C₁₂": "in the listed cell's axes, as a mean over any domains of the calculated Pmmn structure", "elastic constant C₁₃": "in the listed cell's axes, as a mean over any domains of the calculated Pmmn structure", "elastic constant C₃₃": "in the listed cell's axes, as a mean over any domains of the calculated Pmmn structure", "elastic constant C₄₄": "in the listed cell's axes, as a mean over any domains of the calculated Pmmn structure", "elastic constant C₆₆": "in the listed cell's axes, as a mean over any domains of the calculated Pmmn structure"}, "values": {"bulk modulus": 217, "isotropic shear modulus": 143, "isotropic Young's modulus": 351, "isotropic Poisson's ratio": 0.23, "elastic constant C₁₁": 456, "elastic constant C₁₂": 98.5, "elastic constant C₁₃": 98.5, "elastic constant C₃₃": 456, "elastic constant C₄₄": 124, "elastic constant C₆₆": 124}}, {"method": "vdW-DF3-opt2", "program": "VASP 6.6.1", "structure_from": "vdW-DF3-opt2", "calculation": "small strains", "magnetic_order_of_its_ground_state": "antiferromagnetic", "qualified_as": {"elastic constant C₁₁": "in the listed cell's axes, as a mean over any domains of the calculated Pmmn structure", "elastic constant C₁₂": "in the listed cell's axes, as a mean over any domains of the calculated Pmmn structure", "elastic constant C₁₃": "in the listed cell's axes, as a mean over any domains of the calculated Pmmn structure", "elastic constant C₃₃": "in the listed cell's axes, as a mean over any domains of the calculated Pmmn structure", "elastic constant C₄₄": "in the listed cell's axes, as a mean over any domains of the calculated Pmmn structure", "elastic constant C₆₆": "in the listed cell's axes, as a mean over any domains of the calculated Pmmn structure"}, "values": {"bulk modulus": 266, "isotropic shear modulus": 154, "isotropic Young's modulus": 386, "isotropic Poisson's ratio": 0.258, "elastic constant C₁₁": 579, "elastic constant C₁₂": 111, "elastic constant C₁₃": 111, "elastic constant C₃₃": 579, "elastic constant C₄₄": 118, "elastic constant C₆₆": 118}}], "meta-GGAs": [{"method": "MS2", "program": "VASP 6.6.1", "structure_from": "MS2", "calculation": "small strains", "magnetic_order_of_its_ground_state": "antiferromagnetic", "values": {"bulk modulus": 272, "isotropic shear modulus": 195, "isotropic Young's modulus": 472, "isotropic Poisson's ratio": 0.211, "elastic constant C₁₁": 632, "elastic constant C₁₂": 92.1, "elastic constant C₁₃": 92.1, "elastic constant C₃₃": 632, "elastic constant C₄₄": 156, "elastic constant C₆₆": 156}}, {"method": "OFR2", "program": "VASP 6.6.1", "structure_from": "OFR2", "calculation": "small strains", "magnetic_order_of_its_ground_state": "antiferromagnetic", "qualified_as": {"elastic constant C₁₁": "in the listed cell's axes, as a mean over any domains of the calculated Pmmn structure", "elastic constant C₁₂": "in the listed cell's axes, as a mean over any domains of the calculated Pmmn structure", "elastic constant C₁₃": "in the listed cell's axes, as a mean over any domains of the calculated Pmmn structure", "elastic constant C₃₃": "in the listed cell's axes, as a mean over any domains of the calculated Pmmn structure", "elastic constant C₄₄": "in the listed cell's axes, as a mean over any domains of the calculated Pmmn structure", "elastic constant C₆₆": "in the listed cell's axes, as a mean over any domains of the calculated Pmmn structure"}, "values": {"bulk modulus": 270, "isotropic shear modulus": 178, "isotropic Young's modulus": 438, "isotropic Poisson's ratio": 0.23, "elastic constant C₁₁": 610, "elastic constant C₁₂": 102, "elastic constant C₁₃": 102, "elastic constant C₃₃": 610, "elastic constant C₄₄": 141, "elastic constant C₆₆": 141}}, {"method": "r²SCAN", "program": "our DFT code", "structure_from": "r²SCAN", "calculation": "small strains", "magnetic_order_of_its_ground_state": "antiferromagnetic", "values": {"bulk modulus": 268, "isotropic shear modulus": 194, "isotropic Young's modulus": 468, "isotropic Poisson's ratio": 0.209, "elastic constant C₁₁": 608, "elastic constant C₁₂": 97.7, "elastic constant C₁₃": 97.7, "elastic constant C₃₃": 608, "elastic constant C₄₄": 161, "elastic constant C₆₆": 161}, "vCPU_hours": 9.1, "longest_run": "Our DFT code, r²SCAN relaxation in a fixed cell for the elastic constants (8 atoms, 4,416 k-points, spin-polarised, 4 steps): 9.7 min on 16 vCPUs (Intel Xeon)"}, {"method": "r²SCAN", "program": "VASP 6.6.1", "structure_from": "r²SCAN", "calculation": "small strains", "magnetic_order_of_its_ground_state": "antiferromagnetic", "values": {"bulk modulus": 268, "isotropic shear modulus": 194, "isotropic Young's modulus": 470, "isotropic Poisson's ratio": 0.208, "elastic constant C₁₁": 611, "elastic constant C₁₂": 97.0, "elastic constant C₁₃": 97.0, "elastic constant C₃₃": 611, "elastic constant C₄₄": 161, "elastic constant C₆₆": 161}}, {"method": "r²SCAN+D3", "program": "our DFT code", "structure_from": "r²SCAN+D3", "calculation": "small strains", "magnetic_order_of_its_ground_state": "antiferromagnetic", "values": {"bulk modulus": 274, "isotropic shear modulus": 198, "isotropic Young's modulus": 478, "isotropic Poisson's ratio": 0.209, "elastic constant C₁₁": 630, "elastic constant C₁₂": 95.9, "elastic constant C₁₃": 95.9, "elastic constant C₃₃": 630, "elastic constant C₄₄": 161, "elastic constant C₆₆": 161}, "vCPU_hours": 7.7, "longest_run": "Our DFT code, r²SCAN+D3 relaxation in a fixed cell for the elastic constants (8 atoms, 4,692 k-points, spin-polarised, 4 steps): 11 min on 16 vCPUs (Intel Xeon)"}, {"method": "r²SCAN+D4", "program": "our DFT code", "structure_from": "r²SCAN+D4", "calculation": "small strains", "magnetic_order_of_its_ground_state": "antiferromagnetic", "values": {"bulk modulus": 273, "isotropic shear modulus": 197, "isotropic Young's modulus": 477, "isotropic Poisson's ratio": 0.208, "elastic constant C₁₁": 625, "elastic constant C₁₂": 96.4, "elastic constant C₁₃": 96.4, "elastic constant C₃₃": 625, "elastic constant C₄₄": 162, "elastic constant C₆₆": 162}, "vCPU_hours": 9.6, "longest_run": "Our DFT code, r²SCAN+D4 relaxation in a fixed cell for the elastic constants (8 atoms, 4,692 k-points, spin-polarised, 4 steps): 11 min on 16 vCPUs (Intel Xeon)"}, {"method": "r²SCAN+rVV10", "program": "our DFT code", "structure_from": "r²SCAN+rVV10", "calculation": "small strains", "magnetic_order_of_its_ground_state": "antiferromagnetic", "values": {"bulk modulus": 274, "isotropic shear modulus": 196, "isotropic Young's modulus": 475, "isotropic Poisson's ratio": 0.211, "elastic constant C₁₁": 627, "elastic constant C₁₂": 97.1, "elastic constant C₁₃": 97.1, "elastic constant C₃₃": 627, "elastic constant C₄₄": 160, "elastic constant C₆₆": 160}, "vCPU_hours": 4.4, "longest_run": "Our DFT code, r²SCAN+rVV10 relaxation in a fixed cell for the elastic constants (8 atoms, 4,416 k-points, spin-polarised, 3 steps): 2.9 min on 16 vCPUs (Intel Xeon)"}, {"method": "SCAN", "program": "VASP 6.6.1", "structure_from": "SCAN", "calculation": "small strains", "magnetic_order_of_its_ground_state": "antiferromagnetic", "values": {"bulk modulus": 282, "isotropic shear modulus": 205, "isotropic Young's modulus": 496, "isotropic Poisson's ratio": 0.207, "elastic constant C₁₁": 646, "elastic constant C₁₂": 99.7, "elastic constant C₁₃": 99.7, "elastic constant C₃₃": 646, "elastic constant C₄₄": 170, "elastic constant C₆₆": 170}}], "functionals with a Hubbard U": [{"method": "PBE+U", "program": "our DFT code", "structure_from": "PBE+U", "calculation": "small strains", "magnetic_order_of_its_ground_state": "antiferromagnetic", "values": {"bulk modulus": 240, "isotropic shear modulus": 175, "isotropic Young's modulus": 423, "isotropic Poisson's ratio": 0.206, "elastic constant C₁₁": 533, "elastic constant C₁₂": 93.1, "elastic constant C₁₃": 93.1, "elastic constant C₃₃": 533, "elastic constant C₄₄": 150, "elastic constant C₆₆": 150}, "vCPU_hours": 0.092, "longest_run": "Our DFT code, PBE+U relaxation in a fixed cell for the elastic constants (4 atoms, 1,372 k-points, spin-polarised, 1 step): 7 s on 16 vCPUs (AMD EPYC)"}], "hybrid functionals": [{"method": "B3LYP", "program": "our DFT code", "structure_from": "B3LYP", "calculation": "small strains in a hybrid", "magnetic_order_of_its_ground_state": "antiferromagnetic", "caution": "Some of these results are doubtful; see the notes after them.", "values": {"bulk modulus": 257, "isotropic shear modulus": 195, "isotropic Young's modulus": 467, "isotropic Poisson's ratio": 0.197, "elastic constant C₁₁": 568, "elastic constant C₁₂": 101, "elastic constant C₁₃": 101, "elastic constant C₃₃": 568, "elastic constant C₄₄": 173, "elastic constant C₆₆": 173}, "vCPU_hours": 5.9, "longest_run": "Our DFT code, B3LYP relaxation in a fixed cell for the elastic constants (8 atoms, 108 k-points, spin-polarised, 5 steps): 5.5 min on 16 vCPUs (Intel Xeon)", "notes_on_the_results": {"notes": ["Our DFT code strained the relaxed crystal in B3LYP. Its stresses aren't corrected for its coarse k-mesh, since r²SCAN may not hold this insulator's state."]}}, {"method": "HSE06", "program": "our DFT code", "structure_from": "HSE06", "calculation": "small strains in HSE06", "magnetic_order_of_its_ground_state": "antiferromagnetic", "notes": ["Our DFT code strained the relaxed crystal in HSE06. Its stresses aren't corrected for its coarse k-mesh, since r²SCAN may not hold this insulator's state."], "values": {"bulk modulus": 277, "isotropic shear modulus": 211, "isotropic Young's modulus": 504, "isotropic Poisson's ratio": 0.196, "elastic constant C₁₁": 636, "elastic constant C₁₂": 97.0, "elastic constant C₁₃": 97.0, "elastic constant C₃₃": 636, "elastic constant C₄₄": 178, "elastic constant C₆₆": 178}, "vCPU_hours": 5.0, "longest_run": "Our DFT code, HSE06 relaxation in a fixed cell for the elastic constants (8 atoms, 108 k-points, spin-polarised, 5 steps): 4.3 min on 16 vCPUs (Intel Xeon)"}, {"method": "HSE06+D3", "program": "our DFT code", "structure_from": "HSE06+D3", "calculation": "small strains in HSE06", "magnetic_order_of_its_ground_state": "antiferromagnetic", "notes": ["Our DFT code strained the relaxed crystal in HSE06+D3. Its stresses aren't corrected for its coarse k-mesh, since r²SCAN may not hold this insulator's state."], "values": {"bulk modulus": 291, "isotropic shear modulus": 221, "isotropic Young's modulus": 530, "isotropic Poisson's ratio": 0.197, "elastic constant C₁₁": 691, "elastic constant C₁₂": 91.2, "elastic constant C₁₃": 91.2, "elastic constant C₃₃": 691, "elastic constant C₄₄": 180, "elastic constant C₆₆": 180}, "vCPU_hours": 4.6, "longest_run": "Our DFT code, HSE06+D3 relaxation in a fixed cell for the elastic constants (8 atoms, 108 k-points, spin-polarised, 4 steps): 4.2 min on 16 vCPUs (Intel Xeon)"}, {"method": "HSEsol", "program": "our DFT code", "structure_from": "HSEsol", "calculation": "small strains in a hybrid", "magnetic_order_of_its_ground_state": "antiferromagnetic", "caution": "Some of these results are doubtful; see the notes after them.", "values": {"bulk modulus": 292, "isotropic shear modulus": 218, "isotropic Young's modulus": 524, "isotropic Poisson's ratio": 0.201, "elastic constant C₁₁": 681, "elastic constant C₁₂": 97.2, "elastic constant C₁₃": 97.2, "elastic constant C₃₃": 681, "elastic constant C₄₄": 179, "elastic constant C₆₆": 179}, "vCPU_hours": 4.4, "longest_run": "Our DFT code, HSEsol relaxation in a fixed cell for the elastic constants (8 atoms, 108 k-points, spin-polarised, 5 steps): 4.8 min on 16 vCPUs (Intel Xeon)", "notes_on_the_results": {"notes": ["Our DFT code strained the relaxed crystal in HSEsol. Its stresses aren't corrected for its coarse k-mesh, since r²SCAN may not hold this insulator's state."]}}, {"method": "PBE0", "program": "our DFT code", "structure_from": "PBE0", "calculation": "small strains in a hybrid", "magnetic_order_of_its_ground_state": "antiferromagnetic", "notes": ["Our DFT code strained the relaxed crystal in PBE0. Its stresses aren't corrected for its coarse k-mesh, since r²SCAN may not hold this insulator's state."], "values": {"bulk modulus": 278, "isotropic shear modulus": 211, "isotropic Young's modulus": 506, "isotropic Poisson's ratio": 0.196, "elastic constant C₁₁": 638, "elastic constant C₁₂": 97.1, "elastic constant C₁₃": 97.1, "elastic constant C₃₃": 638, "elastic constant C₄₄": 179, "elastic constant C₆₆": 179}, "vCPU_hours": 5.9, "longest_run": "Our DFT code, PBE0 relaxation in a fixed cell for the elastic constants (8 atoms, 108 k-points, spin-polarised, 6 steps): 5.0 min on 16 vCPUs (Intel Xeon)"}, {"method": "r²SCAN0", "program": "our DFT code", "structure_from": "r²SCAN0", "calculation": "small strains in a hybrid", "magnetic_order_of_its_ground_state": "antiferromagnetic", "caution": "Some of these results are doubtful; see the notes after them.", "values": {"bulk modulus": 288, "isotropic shear modulus": 226, "isotropic Young's modulus": 538, "isotropic Poisson's ratio": 0.189, "elastic constant C₁₁": 661, "elastic constant C₁₂": 102, "elastic constant C₁₃": 102, "elastic constant C₃₃": 661, "elastic constant C₄₄": 196, "elastic constant C₆₆": 196}, "vCPU_hours": 6.7, "longest_run": "Our DFT code, r²SCAN0 relaxation in a fixed cell for the elastic constants (8 atoms, 108 k-points, spin-polarised, 5 steps): 4.9 min on 16 vCPUs (Intel Xeon)", "notes_on_the_results": {"notes": ["Our DFT code strained the relaxed crystal in r²SCAN0. Its stresses aren't corrected for its coarse k-mesh, since r²SCAN may not hold this insulator's state."]}}, {"method": "r²SCANh", "program": "our DFT code", "structure_from": "r²SCANh", "calculation": "small strains in a hybrid", "magnetic_order_of_its_ground_state": "antiferromagnetic", "notes": ["Our DFT code strained the relaxed crystal in r²SCANh. Its stresses aren't corrected for its coarse k-mesh, since r²SCAN may not hold this insulator's state."], "values": {"bulk modulus": 276, "isotropic shear modulus": 209, "isotropic Young's modulus": 500, "isotropic Poisson's ratio": 0.198, "elastic constant C₁₁": 634, "elastic constant C₁₂": 97.3, "elastic constant C₁₃": 97.3, "elastic constant C₃₃": 634, "elastic constant C₄₄": 176, "elastic constant C₆₆": 176}, "vCPU_hours": 6.5, "longest_run": "Our DFT code, r²SCANh relaxation in a fixed cell for the elastic constants (8 atoms, 108 k-points, spin-polarised, 5 steps): 6.1 min on 16 vCPUs (AMD EPYC)"}]}, "without_a_value": [{"methods": ["small strains, on LDA in our DFT code"], "why": "It ran, and gave no value of this that we count. Its report says: Stiffness: a strain of about 2% moves atoms by up to 0.17 Å, which gains up to 10 meV per atom, so the crystal is unstable or nearly so, and there are no reliable elastic constants."}, {"methods": ["small strains, on LAK in VASP"], "why": "It ran, and gave no value of this that we count. Its report says: Stiffness: no reliable result. A strained cell lies 1.8 meV per atom lower than it would if its stress were linear in the strain, so the stresses give no reliable elastic constants. That can happen where a strain lets an open shell's orbitals or spins settle into another state, or where the crystal is near an instability."}, {"methods": ["small strains, on revTPSS in VASP"], "why": "It ran, and gave no value of this that we count. Its report says: Stiffness: no reliable result. A strained cell lies 1.6 meV per atom higher than it would if its stress were linear in the strain, so the stresses give no reliable elastic constants. That can happen where a strain lets an open shell's orbitals or spins settle into another state, or where the crystal is near an instability."}], "notes_on_the_results": {"notes_on_several_methods": [{"methods": ["BLYP", "PBE", "PBEsol", "revPBE", "RPBE", "BEEF-vdW", "optB86b-vdW", "optB88-vdW", "PBE+D3", "rev-vdW-DF2", "revPBE+D3", "rVV10", "vdW-DF-cx", "vdW-DF2", "vdW-DF3-opt2", "OFR2"], "note": "Its relaxed structure has space group Pmmn."}]}}